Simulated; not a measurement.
{"formula": "Cs6H5Br", "space_group": "C2/m", "property": "refractive index and optical absorption", "method": {"name": "r²SCAN+rVV10 by independent particles, moved to HSE06's gap, without excitons, local fields, phonons or spin–orbit coupling", "program": "dft", "known_error": "In our tests on 54 crystals with direct gaps over 1.2 eV, it missed the refractive index measured below the gap by 3% on average, while Abbe numbers were about a quarter too high, and absorption near the edge was often only half the measured."}, "notes": ["The onsets share the error of HSE06's gap. In our tests on 150 semiconductors to which it gave 1 to 4 eV, HSE06 missed the measured gap by 0.3 eV on average, and was up to about 1 eV too narrow in ionic ones.", "The remaining notes are on the crystal's structure and ground state.", "The gap in r²SCAN+rVV10 is typically 20 to 30% too narrow, by our tests."], "values": {"refractive_index_at_long_wavelengths": 1.68, "electronic_permittivity": 2.81, "refractive_index_at_589_nm": 1.72, "birefringence_at_long_wavelengths": 0.002, "birefringence_at_589_nm": 0.003, "abbe_number": 18, "onset_of_direct_absorption_at_1_per_μm_eV": 3.84, "onset_above_band_gap_eV": 0.02, "onset_of_direct_absorption_at_10_per_μm_eV": 4.07, "direct_absorption_at_589_nm_per_μm": 0, "efficiency_of_an_ideal_solar_cell_0.5_μm_thick_by_direct_absorption_percent": 0.2}, "structure": {"cell": {"a": 7.977, "b": 13.787, "c": 7.945, "beta": 109.69}, "sites": [["Cs", "4i", 0.2328, 0, 0.7708], ["Cs", "8j", 0.2296, 0.1806, 0.2404], ["H", "2a", 0, 0, 0], ["H", "4g", 0, 0.3388, 0], ["H", "4h", 0, 0.1688, 0.5], ["Br", "2d", 0, 0.5, 0.5]], "relaxed_in": "r²SCAN+rVV10", "starting_structure": "a calculated one from the Alexandria database"}, "ground_state": {"method": "r²SCAN+rVV10", "program": "dft", "energy_above_hull_meV_per_atom": 30, "magnetic_order": "none"}, "notes_on_the_results": {"notes": ["Every transition is moved up by 0.67 eV, which makes the least direct gap 3.82 eV, as in HSE06. That is also its band gap.", "The transition across r²SCAN+rVV10's least direct gap, at Γ, is weak: its Kane energy 2|p|²/m is 0.90 eV, as a mean over polarisations. The first transition at that point whose mean Kane energy is 1 eV or more lies 1.01 eV higher.", "The polarisations' onsets lie close together: their spread, from where one reaches 1 per μm to where all do, is 0.03 eV.", "Up to 11 eV, the mean ε₂, smoothed by 0.1 eV, has peaks of 2.1 at 4.8 eV, 2.9 at 7.0 eV, 1.4 at 9.6 eV and 1.2 at 10.4 eV."]}, "run_times": {"this_property": ["HSE06 single point with band energies (12 atoms, 18 k-points, bands at 5 k-points): 13 s on 16 vCPUs (Intel Xeon).", "r²SCAN+rVV10 single point with independent-particle optics (12 atoms, 36 k-points, 104 bands, k·p interpolation between the k-points): 39 s on 4 vCPUs (Intel Xeon).", "r²SCAN+rVV10 single point with independent-particle optics (12 atoms, 36 k-points, 1 k-point for the optics, 29 empty bands): 32 s on 4 vCPUs (Intel Xeon).", "Together these used 8.2 vCPU-minutes."]}}